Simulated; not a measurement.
{"formula": "V2CoPd6", "space_group": "Fmmm", "property": "relaxed structure and formation energy", "method": {"name": "r²SCAN", "program": "dft", "known_error": "On magnetic metals in our tests, it missed measured formation enthalpies by 0.08 eV per atom and volumes by 2% on average. Its competing phases and elements may have used any of our builds. Put on one zero, their energies agreed within 0.13 meV per atom in nine of ten, but about one magnetic run in fifty ended in another state."}, "notes": ["A learned potential took the relaxation's first steps, and DFT finished it. No distortion of lower symmetry was looked for, except any that an order of spins or orbitals brings, so the crystal may be unstable against one.", "The hull is built from a list of measured and predicted phases of these elements, in the same method. Most of those were relaxed by a learned potential and then loosely by DFT, which in a few left the potential's cell as it was.", "In our tests the cohesive energies of 22 transition metals missed by 0.4 eV per atom on average, and a compound carries its elements' errors in proportion.", "The states at the Fermi level are averaged over about 0.1 eV.", "A label such as Pd1 counts that element's sites, in the structure's order.", "Our list of phases has no other structure of this formula, so none was compared.", "r²SCAN puts the magnetic metals Cr, Fe and Co too low in energy beside many of their compounds, so one that has been made can seem unstable, most of all where that element is among its competing phases. In our tests, the formation energies of CoSb, Co₂P, Zr₂Co, HfCo₂, FeGe, FeSi and Cr₃Si lay about 0.1 to 0.2 eV per atom above measured ones, but those of Pt's alloys with Cr or Fe (CrPt₃, FePt, FePt₃ and Fe₃Pt) lay about as far below.", "r²SCAN can give a metal moments that are too large, or that the real one lacks, and can choose the wrong order."], "caution": "Some of these results are doubtful; see the notes after them.", "structure": {"cell": {"a": 3.885, "b": 11.287, "c": 11.687}, "sites": [["V", "8i", 0, 0, 0.3405], ["Co", "4a", 0, 0, 0], ["Pd", "8h", 0, 0.3406, 0], ["Pd", "16m", 0, 0.1565, 0.1674]], "relaxed_in": "r²SCAN", "before_relaxation": {"source": "a calculated one from the Alexandria database", "space_group": "Fmmm", "cell": {"a": 3.903, "b": 11.344, "c": 11.744}, "sites": [["V", "8i", 0, 0, 0.3466], ["Co", "4a", 0, 0, 0], ["Pd", "8h", 0, 0.339, 0], ["Pd", "16m", 0, 0.1538, 0.1686]]}}, "values": {"formation_energy_eV_per_atom": -0.224, "energy_above_hull_meV_per_atom": 23, "cohesive_energy_eV_per_atom": 4.52, "band_gap_eV": 0.0, "states_at_fermi_level_per_eV_per_atom": 0.67, "unenhanced_sommerfeld_coefficient_mJ_per_K2_per_mol_of_atoms": 1.58, "density_g_per_cm3": 10.36, "volume_Å3_per_atom": 14.24, "magnetic_order": "ferrimagnetic", "kind_of_order_is_decided_in_this_method": false, "net_moment_μB_per_formula_unit": 1.48, "dimensions_of_bonding": 3, "is_polar": false, "nearest_neighbours_Å": {"V–Pd": 2.59, "Co–Pd": 2.64}, "neighbours": {"V": "8 Pd (2 at 2.59, 4 at 2.63 and 2 at 2.69 Å), 2 Co at 2.69 Å and 2 V at 2.87 Å [cuboctahedron]", "Co": "8 Pd (4 at 2.64 and 4 at 2.65 Å) and 4 V at 2.69 Å [cuboctahedron]", "Pd1": "2 V at 2.59 Å, 2 Co at 2.65 Å and 8 Pd (4 at 2.76, 2 at 2.82 and 2 at 2.85 Å) [cuboctahedron]", "Pd2": "3 V (2 at 2.63 and 1 at 2.69 Å), 1 Co at 2.64 Å and 8 Pd at 2.74 to 2.87 Å [cuboctahedron]"}, "shortest_distances_of_other_pairs_Å": {"Co–Co": 3.89}, "lowest_mixture_of_other_formulas": [{"formula": "VPd3", "space_group": "I4/mmm", "share_of_atoms": 0.889, "formation_energy_eV_per_atom": -0.278, "structure_is_from": "the Materials Project"}, {"formula": "Co", "share_of_atoms": 0.111}], "energy_above_that_mixture_meV_per_atom": 23}, "notes_on_the_results": {"notes": ["The formation energy is relative to bcc V, ferromagnetic fcc Co (lower in r²SCAN than its usual form) and fcc Pd (ferromagnetic in r²SCAN, unlike the real metal; the moments lower that metal by about 10 meV per Pd atom).", "The magnetic order is undecided, since the lowest states are too close to rank with confidence."]}, "run_times": {"relaxation_and_ground_state": ["The learned potential PET-OMat, first guess at the structure, which DFT may not use (9 atoms): 9 s on 4 vCPUs (AMD EPYC).", "r²SCAN single point, 6 runs (9 atoms): from 15 s (81 k-points, spin-polarised) to 51 s (375 k-points, spin-polarised, light settings) on 4 vCPUs (AMD EPYC), summing to 2.6 min.", "r²SCAN single point, 12 runs (spin-polarised): from 13 s to 49 s (both of those: 18 atoms, 180 k-points, light settings) on 16 vCPUs (AMD EPYC), summing to 4.8 min.", "r²SCAN relaxation, 5 runs (spin-polarised): from 21 s (9 atoms, 375 k-points, 6 steps) to 55 s (18 atoms, 160 k-points, 6 steps) on 16 vCPUs, summing to 2.8 min.", "r²SCAN single point with band energies (9 atoms, 648 k-points, bands at 259 k-points, spin-polarised): 29 s on 16 vCPUs (AMD EPYC).", "Together these used 2.3 vCPU-hours."]}}